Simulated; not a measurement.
{"formula": "Sn2TeSe3", "space_group": "Pm", "property": "Pockels effect", "method": {"name": "r²SCAN perturbation theory for χ⁽²⁾, the Raman tensors and the Born charges, and r²SCAN+rVV10 finite displacements for the vibrations at Γ, in a clamped cell at 0 K and at low optical frequency", "program": "The DFT code, with our own scripts for combining those by Veithen, Gonze and Ghosez's formula", "known_error": "The error of these figures isn't known, since our tests against measurement counted no such run."}, "notes": ["Where a cation has a lone pair, as Pb, Bi and Sn can, r²SCAN can greatly overstate the polar distortion, as it did in PbTiO₃ and Sn₂P₂S₆.", "The values leave out spin–orbit coupling."], "caution": "Some of these results are doubtful; see the notes after them.", "structure": {"cell": {"a": 6.366, "b": 3.909, "c": 6.744, "beta": 90.17}, "sites": [["Sn", "1a", 0, 0, 0], ["Sn", "1b", 0.0086, 0.5, 0.5063], ["Te", "1a", 0.7233, 0, 0.3393], ["Se", "1a", 0.2522, 0, 0.6741], ["Se", "1b", 0.2475, 0.5, 0.1677], ["Se", "1b", 0.7596, 0.5, 0.832]], "relaxed_in": "r²SCAN+rVV10", "starting_structure": "a calculated one from the Open Quantum Materials Database"}, "values": {"largest_r_pm_per_V": null, "largest_n3r_pm_per_V": null, "largest_n3r_over_the_permittivity_along_the_field_pm_per_V": null}, "ground_state": {"method": "r²SCAN+rVV10", "program": "dft", "energy_above_hull_meV_per_atom": 31, "magnetic_order": "none"}, "notes_on_the_results": {"notes": ["This run failed a check, so its figures are only in these notes, as calculated, and aren't given as values. In r²SCAN+rVV10 the gap is only 0.10 eV, under our limit of 0.3 eV, below which a response of third order may be far off. In r²SCAN+rVV10 the least direct gap is only 0.29 eV, under our limit of 0.7 eV, below which a response of third order depends strongly on the gap, and may not be converged. In r²SCAN+rVV10 the least direct gap is only 0.29 eV, under our limit of 0.3 eV, below which the response to a field may not be converged.", "The electrons' response keeps r²SCAN's own gap, which is about 0.2 eV on its k-mesh, though a mesh can miss the band edges. The cell is clamped, as above its acoustic resonances, so the part that a piezoelectric strain adds is left out.", "r in pm/V, with its electrons' and its ions' parts in brackets, and x, y and z along a, b and c: r₆₂ = −19.9 (−18.6, −1.23), r₂₃ = −15.7 (−10.9, −4.82), r₂₁ = −15.4 (−13.5, −1.91), r₄₂ = −12.9 (−12.3, −0.61), r₁₁ = −6.54 (−6.49, −0.06), r₅₃ = −2.72 (−2.09, −0.63), and the other independent entries are smaller.", "The largest coefficient for any polarisation of the light and direction of the field is 28.0 pm/V, for light polarised at θ = 71° from z and φ = 56° from x, and a field at θ = 67° from z and φ = 63° from x. The clamped permittivity along that field is 22.9.", "Of that coefficient, taken as positive, the electrons give +25.1 pm/V and the ions +2.85. The ions' largest parts come from the vibrations at 142 cm⁻¹ (+1.15 pm/V, with its kinetic energy 67% on Se, 18% on Sn and 14% on Te), 136 cm⁻¹ (+0.96 pm/V, with 49% on Sn, 34% on Se and 17% on Te) and 161 cm⁻¹ (−0.78 pm/V, with 74% on Se and 18% on Te).", "The electrons' refractive index n at low frequency is 3.139 for light polarised along a; 3.476 along c; 3.687 along b (x lies along a, and z is normal to a and b). A field E changes the refractive index n by −n³rE/2.", "The product n³r reaches 1231 pm/V, for light polarised at θ = 72° from z and φ = 67° from x, and a field at θ = 62° from z and φ = 57° from x. There n is 3.571 and r is 27.0 pm/V, of which the electrons give +23.7 pm/V and the ions +3.37. The ions' largest parts come from the vibrations at 142 cm⁻¹ (+1.52 pm/V, with its kinetic energy 67% on Se, 18% on Sn and 14% on Te) and 136 cm⁻¹ (+1.42 pm/V, with 49% on Sn, 34% on Se and 17% on Te).", "The ratio of n³r to the clamped permittivity along the field reaches 82.8 pm/V, for light polarised along b and a field at θ = 75° from z and φ = 0° from x. There n is 3.687, the clamped permittivity is 11.5, and r is 19.0 pm/V, of which the electrons give +15.9 pm/V and the ions +3.13. The ions' largest parts come from the vibrations at 235 cm⁻¹ (+1.65 pm/V, with its kinetic energy 58% on Sn and 37% on Se) and 142 cm⁻¹ (+1.22 pm/V, with 67% on Se, 18% on Sn and 14% on Te).", "The remaining notes are on the crystal's structure and ground state.", "In r²SCAN+rVV10, a gap as narrow as this crystal's is often half the real one, or less."]}, "run_times": {"this_property": ["r²SCAN DFPT Raman tensors and χ⁽²⁾ with their ground state (6 atoms, 96 k-points, 1,008-point k-mesh for the density and further k-points of its own for the field's response): 15 min on 16 vCPUs (Intel Xeon).", "r²SCAN+rVV10 finite-difference Γ-point phonons with their ground state (6 atoms, 216 k-points): 59 s on 16 vCPUs (AMD EPYC).", "r²SCAN DFPT permittivity and Born charges with their ground state (6 atoms, 216 k-points, further k-points of its own for the field's response): 64 s on 16 vCPUs (AMD EPYC).", "Together these used 4.6 vCPU-hours."]}}